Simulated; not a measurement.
{"property": "adsorption energy", "adsorbate": "CoCp2", "adsorbate_name": "bis(cyclopentadienyl)cobalt", "adsorbate_formula": "C10H10Co", "surface": "a free monolayer of MoS₂", "series": ["Adsorption of compounds of Co on a free monolayer of MoS₂, changing the ligands", "Adsorption of the compounds MCp2 on a free monolayer of MoS₂, changing the central atom M", "Adsorption of CoCp2 on layered materials, changing the material"], "definition": "The energy of the slab with one adsorbate, less those of the relaxed clean slab and the free adsorbate, so that a negative one means binding. It has no zero-point, thermal or spin–orbit term.", "method": "Plane-wave PAW DFT, with a dipole correction and Gaussian smearing of 0.01 eV, extrapolated to none. r²SCAN+rVV10 relaxed the slabs at a cutoff of 570 eV with a shifted 2×2 mesh. rev-vdW-DF2, RPBE-D3 and HSE06-D3 are self-consistent single points on those structures, at 510 eV. D3 is the dftd3 library's, with zero damping for RPBE and Becke–Johnson damping for HSE06. The free adsorbate is in a box, at Γ, relaxed from a conformer that the learned potential OrbMol chose. The DFT code's cutoffs are the middle of a smooth edge, and its single points have its search for lower electronic states. Its runs with the adsorbate are spin-polarised, with the total moment held. This state may have a partly filled band, so it and the clean slab also had single points with a shifted 4×4 mesh. Those move its energy in r²SCAN+rVV10 only by 0.01 eV (1% of the first value), and the first mesh's values are kept.", "slab": "The sheet has the bulk crystal's lattice, and one atom is held so that it can't drift. Its cell has 32 S and 16 Mo, and one adsorbate on one side, which is 0.72 per nm².", "search": "The learned potential PET-MAD with D3 and another learned potential proposed poses from 240 starts and 48 further moves. DFT took a few steps in 14 trials, and went on to relax 4. The search was for the whole molecule, and didn't look for its reactions, whose products may lie much lower. A further search with PET-MAD, from 80 more starts, let the molecule's ligands slip on its metal, and DFT's trials include its best whole poses. Starts were put in contact, so a barrier may lie between the gas and a structure here.", "known_errors": "Against 9 measured energies of hydrocarbons, N₂ and CO on graphite or graphene, r²SCAN+rVV10 passed our check. It missed them by 0.01 eV on average (3% of their mean), and changes between like cases by 0.02 eV (7%). The other methods' errors in the energies were 6% in rev-vdW-DF2 and 6% in RPBE-D3. None of those adsorbates had Co, so this case counts as unchecked. In 76 adsorptions of molecules on silicon and, less often, its oxide and nitride, mostly weak ones, the mean differences from our values corrected to CCSD(T) were 8% (0.05 eV) for r²SCAN+rVV10, 10% for rev-vdW-DF2, 12% for ωB97M-V, 15% for RPBE-D3 and 17% for HSE06-D3. In 70 random cases, two searches that were at least as thorough as this one differed by over 0.05 eV in five (by up to 1.2 eV, or about 50%), and in a sixth only one of them found a minimum with the molecule whole. So a lower structure is missed in a few per cent or more. In 25 cases, 1.3 to 2 times the area moved the energy by 0.02 eV on average (1%), and 0.19 at most. In 27 cases on nine crystalline faces, a slab half as thick again moved it by 0.01 eV on average (1%) and 0.08 at most, but on rutile TiO₂(110) the thickness moved it by up to 0.3 eV (12%).", "doubts": ["Some of these results are doubtful; see the notes after them."], "adsorption_energy_eV": {"r²SCAN+rVV10": -0.71, "rev-vdW-DF2": -0.74, "RPBE-D3": -0.77, "HSE06-D3": -0.66}, "agreement": "The 4 functionals agree on the sign. They span 0.11 eV, or 15% of r²SCAN+rVV10's value.", "log10_of_the_desorption_rate_per_s": {"about": "Only an estimate, which takes the binding energy for the barrier. Its prefactor of 1e16 per second is assumed, and could be off by two or three powers of ten. Each 0.1 eV of error in the energy is about another, and r²SCAN+rVV10 mostly binds too strongly, so the true rate is probably higher, and may lie outside the range. A reaction may come first.", "150 °C": {"r²SCAN+rVV10": 8, "range_over_the_functionals": [7, 8]}, "300 °C": {"r²SCAN+rVV10": 10, "range_over_the_functionals": [9, 10]}}, "in_r²SCAN+rVV10": {"geometry": {"about": "A bond here is a distance within 0.4 Å of the sum of two covalent radii, or 0.3 Å with H.", "binding": "No atom of it is within bonding distance of the surface, and it has no ordinary hydrogen bond.", "pair_that_comes_nearest_to_a_bond_ang": {"adsorbate H to surface S": 2.81}, "height_of_its_lowest_C_over_the_outermost_S_ang": 3.29, "its_most_changed_bonds_free_and_adsorbed_ang": {"Co–C": [[2.123, 2.059], [2.123, 2.059], [2.092, 2.034], [2.091, 2.034]], "C–C": [[1.405, 1.427], [1.405, 1.426], [1.436, 1.417], [1.436, 1.417]]}, "largest_move_in_the_slab_but_for_H_ang": {"S": 0.01}, "shortest_distance_to_its_periodic_images_ang": 7.28}, "parts_of_the_energy_eV": {"straining_the_slab": 0.0, "straining_the_adsorbate": 0.05, "joining_the_two_in_those_shapes": -0.76}, "rVV10's_term_within_the_whole_eV": -0.4, "bader_charges_e": {"net_on_the_adsorbate's_atoms": 0.38}, "dipole_of_the_free_adsorbate_debye": 0.04, "shift_of_the_vacuum_level_on_adsorption_eV": -1.48, "moments_muB": {"free_adsorbate": 1.0, "clean_slab": 0.0, "slab_with_the_adsorbate": 1.0, "of_which_on_the_adsorbate_by_hirshfeld": 0.56, "largest_on_an_atom_of_the_slab": {"Mo": 0.03}}, "structure": {"about": "In Å, from the slab's nearest atom, with z along the outward normal.", "cell_ang": [[12.693, 0.0, 0.0], [-6.346, 10.992, 0.0], [0.0, 0.0, 24.0]], "adsorbate": ["Co 3.17 0.02 4.30", "C 4.66 -1.04 3.34", "C 3.41 -1.75 3.30", "C 3.01 -2.03 4.63", "C 3.96 -1.43 5.50", "C 5.01 -0.86 4.70", "H 5.21 -0.68 2.49", "H 2.87 -2.02 2.40", "H 2.10 -2.53 4.92", "H 3.92 -1.42 6.58", "H 5.87 -0.33 5.07", "C 1.76 1.10 3.29", "C 1.32 0.89 4.62", "C 2.31 1.42 5.50", "C 3.32 2.04 4.70", "C 2.99 1.83 3.34", "H 1.26 0.76 2.40", "H 0.43 0.35 4.92", "H 2.30 1.38 6.57", "H 4.21 2.53 5.07", "H 3.58 2.12 2.48"], "nearest_atoms_of_the_slab": ["S 0.00 0.00 0.00", "S 1.59 -2.75 0.00", "S 6.35 0.00 0.00", "S 4.77 2.75 0.00", "S 1.59 2.75 0.00", "S 4.77 -2.75 0.00", "S 3.18 0.00 0.00", "Mo 3.18 -1.83 -1.55", "Mo 1.59 0.92 -1.55", "S 3.18 5.50 0.00"]}}, "orbital_levels_from_the_vacuum_eV": {"about": "A thin slab's edges differ from a thick crystal's, and may be those of either face. An empty level within 1.2 eV of the vacuum is left out.", "r²SCAN+rVV10": {"clean_slab_over_the_whole_zone": {"highest_filled": -6.16, "lowest_empty": -4.4}, "free_adsorbate": {"highest_filled": -3.04, "lowest_empty": -2.17}, "clean_slab_on_the_mesh": {"highest_filled": -6.19, "lowest_empty": -4.34}, "with_the_adsorbate_on_the_mesh": {"highest_filled": -2.9, "lowest_empty": -2.83, "shares_of_those_on_the_adsorbate": [0.86, 0.0]}}, "HSE06": {"clean_slab_over_the_whole_zone": {"highest_filled": -6.38, "lowest_empty": -4.23}, "free_adsorbate": {"highest_filled": -3.93, "lowest_empty": -1.5}, "clean_slab_on_the_mesh": {"highest_filled": -6.44, "lowest_empty": -4.16}, "with_the_adsorbate_on_the_mesh": {"highest_filled": -3.45, "lowest_empty": -3.44, "shares_of_those_on_the_adsorbate": [0.99, 0.2]}}}, "notes_on_the_results": {"doubts": ["In HSE06, the DFT code gave the warnings gap_may_close and unstable_filling for the slab with the adsorbate.", "With the adsorbate the slab has little or no gap in r²SCAN+rVV10, so the energy may depend more than usual on the cell, the mesh and the functional."]}, "runs_below": "They are those on the slab with its adsorbate, and any that ran out of memory. The references' had like inputs, and are left out with their warnings. The first steps were stopped after six on purpose, which the DFT code can call a failure.", "run_times": ["relaxations with a learned potential, and not DFT (69 atoms): 14 s on one shared H100.", "search for poses with the learned potential PET-MAD-S 1.6.0 and D3, 2 runs (69 atoms): 726 to 865 s each on 16 vCPUs (AMD EPYC).", "r²SCAN+rVV10 first steps from several poses in the DFT code, 4 runs (69 atoms): 1,037 to 3,682 s each on 8 vCPUs (AMD EPYC, Intel Xeon).", "r²SCAN+rVV10 relaxation, 5 runs (69 atoms): 344 to 1,609 s each on 8 vCPUs (Intel Xeon).", "r²SCAN+rVV10 single point, 2 runs (69 atoms): 696 to 1,054 s each on 8 vCPUs (AMD EPYC).", "rev-vdW-DF2 and RPBE single points (69 atoms): 657 s on 8 vCPUs (Intel Xeon).", "HSE06 single point (69 atoms): 86 s on one H200.", "r²SCAN+rVV10 single point (69 atoms): 1,448 s on 16 vCPUs (Intel Xeon)."]}